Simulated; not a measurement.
{"formula": "Mg2Zr3TaN6", "space_group": "C2/m", "property": "optical response and colour of a metal", "method": {"name": "r²SCAN", "program": "dft", "known_error": "In our tests on 21 metals, its reflectance near 633 nm missed the measured one by 4 percentage points in the median, but by 19 to 28 in copper, TiN and AuAl₂, and in an earlier test by 38 in VN."}, "notes": ["The spectrum is that of independent particles, without local fields or spin–orbit coupling. The free electrons' damping isn't calculated, but taken as 0.1 eV. The transitions between bands are smeared by 0.1 eV, and their lifetimes, which would smooth peaks and dips, are left out.", "A reflectance is a flat surface's at normal incidence, and the colour is that of its mirror reflection in daylight. They and ε are means over polarisations. The film is free-standing and has that mean ε, and the sunlight is AM1.5G. The sphere is far smaller than the wavelength, and a value for a range is a mean over photon energy. The dip is the lowest clear local minimum from 390 to 750 nm, and its place is only rough.", "The lowest plasmon is taken as the first energy at which ε₁ rises through zero with an ε₂ under 2, or under 5 if that zero is sharp. The strongest peak of energy loss can lie far higher."], "values": {"unscreened_plasma_energy_of_free_electrons_eV": 5.1, "least_unscreened_plasma_energy_over_polarisations_eV": 4.61, "polarisation_of_plasmon_and_onset": "in the direction in which the crystal conducts best", "lowest_plasmon_eV": 2.4, "interband_onset_eV": null, "width_of_clear_window_above_plasmon_eV": 0.0, "reflectance_percent": {"450 nm": 14, "550 nm": 40, "633 nm": 61, "650 nm": 63}, "permittivity_at_633_nm": {"ε1": -5.1, "ε2": 5.1}, "dip_in_reflectance": {"wavelength_nm": 470, "reflectance_percent": 11}, "interband_ε2": {"0.5 eV": 18, "0.75 eV": 4.4, "1 eV": 3.8, "1.25 eV": 8.4, "1.5 eV": 13, "2 eV": 4.3, "3 eV": 3.8, "5 eV": 4.0}, "plasmonic_quality_−ε1/ε2_at_633_nm": 1.0, "colour_CIELAB": {"L*": 70, "a*": 17, "b*": 42, "C*": 45}, "sunlight_absorbed_by_an_opaque_piece_percent": 45, "daylight_through_a_10_nm_film_percent": 72, "width_of_hyperbolic_range_eV": 0.0, "absorption_of_a_small_sphere_in_water_um2_per_um3": {"400 to 700 nm": 31, "700 to 1350 nm": 9.8}, "mean_interband_ε2_from_800_to_2500_nm": 7.7}, "structure": {"cell": {"a": 5.497, "b": 9.517, "c": 5.454, "beta": 109.68}, "sites": [["Mg", "4g", 0, 0.1663, 0], ["Zr", "2c", 0, 0, 0.5], ["Zr", "4h", 0, 0.3288, 0.5], ["Ta", "2b", 0, 0.5, 0], ["N", "4i", 0.2556, 0, 0.2461], ["N", "8j", 0.2434, 0.3363, 0.2392]], "relaxed_in": "r²SCAN", "starting_structure": "a calculated one from the Alexandria database"}, "ground_state": {"method": "r²SCAN", "program": "dft", "energy_above_hull_meV_per_atom": 69, "magnetic_order": "none"}, "notes_on_the_results": {"notes": ["The free electrons' plasma energy is 5.10 eV (5.8 at 44° from c, 4.8 along b and 4.6 at 24° from a). The plasmon is given for light polarised in the direction in which the crystal conducts best. With the transitions between bands, the lowest plasmon lies at 2.40 eV, where that polarisation's ε₁ rises through zero and ε₂, with the free electrons' part, is 1.6.", "Up to 8 eV, the mean ε₂ of the transitions between bands has local peaks of 13 at 1.5 eV and 4.2 at 3.4 eV. For light polarised in the direction in which the crystal conducts best, the ε₂ of the transitions between bands is already over 1 at 0.3 eV, the lowest energy that is looked at, so no onset is given. It is over 1 at the plasmon, so no clear window, in which it would stay under 1, opens there.", "At 633 nm, depending on the polarisation, the reflectance runs from 57 to 66%, a contrast of 9 points.", "Between 0.5 and 5 eV, a small sphere of it in water absorbs with its most prominent peak at 2.14 eV, where its cross-section for each volume is 66 μm² per μm³ and ε is −2.5 + 2.3i for the polarisation that absorbs most. The sphere's plasmon needs ε₁ near −3.5 and a small ε₂.", "From 1.28 eV to 1.56 eV, ε₁ is negative for one polarisation and positive for another, and that is the widest of several such stretches. But to count as hyperbolic it has to be larger in size than ε₂ in both, and no such range is 0.05 eV wide. Within that stretch it comes nearest at 1.40 eV, where ε is −13 + 6.7i at 54° from c and 6.8 + 10i along b."]}, "run_times": {"this_property": ["r²SCAN single point with independent-particle optics (12 atoms, 8×8×8 k-mesh, 116 bands, k·p interpolation between the k-points): 40 s on 16 vCPUs (AMD EPYC)."]}}